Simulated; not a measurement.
{"formula": "NaTl2NpS4", "space_group": "P2/m", "property": "effective masses", "method": {"name": "r²SCAN+rVV10 without spin–orbit coupling or phonons, as the bare bands' conductivity masses, averaged over each edge's carriers at 300 K", "program": "The DFT code and BoltzTraP2 26.3.1", "known_error": "We have no test on magnets or on f bands, whose masses depend strongly on the functional."}, "notes": ["A carrier's mass is the harmonic mean over directions.", "The distance to the next band is the least at one k-point, among the states within 0.1 eV of the edge.", "A density-of-states mass is that of one band with both spins which would hold as many carriers.", "The moments are held in their order, which a real crystal may have lost at 300 K. Another order, even of nearly the same energy, can halve or double a heavy mass.", "In reality an actinide's 5f bands are much changed by spin–orbit coupling and by correlation, which are left out, so the figures for any edge that is made of them are only a rough guide.", "Coordinates of k are in the reciprocal axes of the conventional cell.", "The remaining notes are on the crystal's structure and ground state.", "A partly filled 5f shell has several states in r²SCAN, and a calculation can end in one that is up to 0.1 eV per atom above the lowest, with another gap and another ranking of the magnetic orders.", "The ground state's moments on neptunium are the spins alone, without the orbital moments that spin–orbit coupling brings. The real moments on neptunium, and their order, may be quite different, or they may vanish.", "r²SCAN puts the filled 5f levels of neptunium too high and the empty ones too low, so the real gap may be much wider than r²SCAN's.", "r²SCAN+rVV10 can choose the wrong magnetic order, or give one to a crystal that really has none."], "caution": "The crystal's structure or ground state is in some doubt; see the notes after the results.", "values": {"electron_mass_mₑ": 0.82, "electron_masses_by_direction_mₑ": {"along [10−1]": 0.37, "along b": 1.5, "at 5° from [101]": 3.9}, "electron_density_of_states_mass_mₑ": 0.97, "effective_density_of_conduction_states_at_300_K_per_cm3": 2.4e+19, "conduction_bottom_at": "zone-boundary point k = (0, 0.5, 0)", "distance_to_the_next_conduction_band_of_its_spin_eV": 0.27, "distance_to_the_conduction_bottom_of_the_other_spin_eV": 1.03, "hole_mass_mₑ": 0.76, "hole_masses_by_direction_mₑ": {"at 7° from the normal to the ab plane": 0.35, "along b": 1.3, "at 7° from a": 3.0}, "hole_density_of_states_mass_mₑ": 0.67, "effective_density_of_valence_states_at_300_K_per_cm3": 1.4e+19, "valence_top_at": "zone-boundary point k = (0, 0, 0.5)", "distance_to_the_next_valence_band_of_its_spin_eV": 0.66, "distance_to_the_valence_top_of_the_other_spin_eV": 0.19}, "structure": {"cell": {"a": 6.876, "b": 4.04, "c": 7.627, "beta": 106.96}, "sites": [["Na", "1a", 0, 0, 0], ["Tl", "1f", 0, 0.5, 0.5], ["Tl", "1g", 0.5, 0, 0.5], ["Np", "1e", 0.5, 0.5, 0], ["S", "2m", 0.2827, 0, 0.7993], ["S", "2n", 0.2696, 0.5, 0.2026]], "relaxed_in": "r²SCAN+rVV10", "starting_structure": "a calculated one from the Alexandria database"}, "ground_state": {"method": "r²SCAN+rVV10", "program": "dft", "energy_above_hull_meV_per_atom": 75, "magnetic_order": "ferromagnetic", "kind_of_order_is_decided_in_this_method": false}, "notes_on_the_results": {"notes": ["The remaining notes are on the crystal's structure and ground state.", "The magnetic order is undecided, since the states that were compared may fill their orbitals differently."]}, "run_times": {"this_property": ["r²SCAN+rVV10 single point with band energies, 5 runs (8 atoms, 200 k-points, spin-polarised): from 95 s (bands at 275 k-points) to 2.6 min (bands at 320 k-points) on 16 vCPUs (Intel Xeon), summing to 10 min.", "BoltzTraP2, band interpolation and Boltzmann transport (8 atoms, 7 bands, 572 irreducible k-points): 7 s on 4 vCPUs (AMD EPYC).", "Together these used 2.7 vCPU-hours."]}}